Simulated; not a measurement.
{"formula": "BaAg2SnSe4", "space_group": "I222", "property": "surface energy and band edges", "of": {"face": "(0 1 1)", "terminations": ["half a plane of Ba, with Se at 0.71 Å beneath it as cut", "half a plane of Ba, with Se at 0.71 Å beneath it as cut"]}, "method": {"name": "r²SCAN+rVV10 on a slab", "program": "dft"}, "notes": ["The cut leaves half of one plane on each side, and a face that ends in a whole plane can have very different values.", "The cut breaks 10.0 Ba–Se (3.41 to 3.42 Å) and 5.0 Ag–Se (2.95 Å) bonds per nm², for the two new faces together.", "The slab's two sides end in the same planes, but their atoms may lie differently, so its energy and stress are their means, and any pair of numbers has one for each.", "The slab is bare and stoichiometric. A learned potential (PET-OMat) chose its cut and starting positions, from which r²SCAN+rVV10 relaxed it, with its middle held.", "The values leave out spin–orbit coupling.", "The remaining notes are on the crystal's structure and ground state.", "r²SCAN+rVV10 puts Cu's and Ag's filled d levels too high, so such a compound's gap is typically 0.6 to 1.1 eV too narrow, and can close."], "caution": "Some of these results are doubtful; see the notes after them.", "values": {"mean_surface_energy_J_per_m2": null, "ionisation_energy_eV": null, "electron_affinity_eV": null}, "structure": {"cell": {"a": 7.14, "b": 7.463, "c": 8.339}, "sites": [["Ag", "4i", 0, 0, 0.3208], ["Ba", "2b", 0.5, 0, 0], ["Sn", "2d", 0, 0.5, 0], ["Se", "8k", 0.205, 0.3019, 0.1738]], "relaxed_in": "r²SCAN+rVV10", "starting_structure": "a measured one from the Crystallography Open Database", "slab": {"atoms": 48, "thickness_A": 16.7, "surface_cell": {"a": 6.64, "b": 12.08, "gamma": 95.0}}}, "ground_state": {"method": "r²SCAN+rVV10", "program": "dft", "energy_above_hull_meV_per_atom": 0, "magnetic_order": "none"}, "notes_on_the_results": {"notes": ["More than 3.5 Å below the face, neighbouring atoms move 1.0 Å against each other as the slab relaxes, so it may no longer be a piece of this crystal. So its figures are unreliable, and none is given as a value."], "on_the_method": {"known_error": "None applies, since it gives no value."}}, "run_times": {"this_property": ["The learned potential PET-OMat, first guess at the structure, which DFT may not use (8 atoms): 14 s on 4 vCPUs (Intel Xeon).", "The learned potential PET-OMat, screening and relaxations of candidate slabs, 3 runs (at most 128 atoms): from 28 s (1 face) to 3.1 min (12 faces) on 16 vCPUs (Intel Xeon), summing to 5.2 min.", "r²SCAN+rVV10 relaxation in a fixed cell, 5 runs (cell with vacuum): from 32 s (24 atoms, 12 k-points, 5 steps) to 2.2 min (48 atoms, 8 k-points, 8 steps) on 16 vCPUs (AMD EPYC), summing to 4.9 min.", "r²SCAN+rVV10 single point, 7 runs: from 24 s (24 atoms, 16 k-points, cell with vacuum) to 2.2 min (64 atoms, 15 k-points, cell with vacuum) on 16 vCPUs (AMD EPYC), summing to 6.8 min.", "r²SCAN+rVV10 single point, 4 runs: from 32 s (8 atoms, 160 k-points) to 38 s (24 atoms, 6 k-points, cell with vacuum) on 4 vCPUs (AMD EPYC), summing to 2.3 min.", "r²SCAN+rVV10 single point with band energies, 2 runs (40 atoms, 16 k-points, bands at 16 k-points, cell with vacuum): 64 to 67 s each on 16 vCPUs (AMD EPYC).", "r²SCAN+rVV10 single point with band energies, 2 runs (8 atoms, bands at 1 k-point): 15 s (4×4×4 k-mesh) and 17 s (96 k-points) on 4 vCPUs (AMD EPYC).", "HSE06 single point with band energies (8 atoms, 4×4×4 k-mesh, bands at 1 k-point): 26 s on 16 vCPUs (AMD EPYC).", "HSE06 single point, 3 runs: from 35 s (8 atoms, 4×4×4 k-mesh) to 13 min (24 atoms, 6 k-points, cell with vacuum) on 16 vCPUs (AMD EPYC), summing to 21 min.", "Together these used 11 vCPU-hours.", "These runs were for 3 cuts of its faces together."]}}